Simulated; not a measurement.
{"formula": "CdInBr3", "space_group": "Pnma", "property": "lattice thermal conductivity", "of": {"temperature_K": 600}, "method": {"name": "the phonons' Boltzmann equation by relaxation times, with three-phonon and isotope scattering, and wave-like tunnelling between branches, on forces from r²SCAN+rVV10", "program": "The DFT code and phono3py 4.13, with our own scripts for the force constants", "known_error": "In our tests near 300 K, some in PBEsol, crystals that were too anharmonic for this method or had imaginary modes came out at 0.3 to 4 times the measured value."}, "notes": ["The crystal is taken as perfectly ordered, and any mixing of its elements on one kind of site, as in a solid solution, would usually lower the conductivity, and greatly if their masses differ widely.", "An element's sites are numbered in the order in which the structure lists them.", "Wavevectors q are in the reciprocal axes of the conventional cell.", "The remaining notes are on the crystal's structure and ground state.", "The gap of a halide in r²SCAN+rVV10 is typically 25 to 35% too narrow, by our tests."], "caution": "Some of these results are doubtful; see the notes after them.", "structure": {"cell": {"a": 9.42, "b": 4.086, "c": 15.302}, "sites": [["Cd", "4c", 0.167, 0.25, 0.0558], ["In", "4c", 0.4547, 0.25, 0.8236], ["Br", "4c", 0.0237, 0.25, 0.8941], ["Br", "4c", 0.1639, 0.25, 0.4932], ["Br", "4c", 0.2893, 0.25, 0.2148]], "relaxed_in": "r²SCAN+rVV10", "starting_structure": "a calculated one from the Materials Project"}, "values": {"conductivity_W_per_m_K": null}, "ground_state": {"method": "r²SCAN+rVV10", "program": "dft", "energy_above_hull_meV_per_atom": 0, "magnetic_order": "none"}, "notes_on_the_results": {"notes": ["The conductivity isn't settled, since the fitted force constants give imaginary phonons, among them one of 15i cm⁻¹ at q = (0, 1/2, 1/2) (in the Brillouin zone of Pnma), with 73% of its kinetic energy on Br (65% on Br3) and 24% on In, so the crystal may be unstable at 0 K in this method, though the error from the fit or the k-points can be as large in a soft mode.", "With the imaginary modes simply left out, phono3py gives 0.29 W/(m K) at 600 K, as a mean over directions, with principal values from 0.22 to 0.37. That is by relaxation times and tunnelling, and without four-phonon scattering. It may be far off, and counts as no value. In our test in DFT, five real crystals with modes of up to 110i cm⁻¹ came out at 0.3 to 1.9 times their measured conductivities.", "In its harmonic spectrum, by frozen waves, a mode at Γ or on the zone's boundary is too soft, beside the calculation's noise, to be sure of its frequency or that it's real."]}, "run_times": {"this_property": ["Drawing of randomly displaced supercells: 1 s on 4 vCPUs (Intel Xeon).", "r²SCAN+rVV10 single point, 74 runs: from 9 s (60 atoms, 2 k-points) to 30 s (100 atoms, 4 k-points) on 16 vCPUs, summing to 18 min.", "r²SCAN DFPT permittivity and Born charges with their ground state (20 atoms, 36 k-points, further k-points of its own for the field's response): 38 s on 16 vCPUs (AMD EPYC).", "phono3py, harmonic phonons, after a fit of force constants to given forces (20 atoms, 315 q-points): 72 s on 16 vCPUs (AMD EPYC).", "phono3py, phonon Boltzmann transport by relaxation times with three-phonon scattering, after a fit of force constants to given forces (20 atoms, 315 q-points): 2.3 min on 16 vCPUs (AMD EPYC).", "Together these used 6.0 vCPU-hours."]}}